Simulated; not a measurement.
{"formula": "Nb2NiTe2Se4", "space_group": "C2/m", "property": "Bader charges", "method": {"name": "r²SCAN+rVV10, with Bader's analysis of the density", "program": "our DFT code", "known_error": "In our tests on over 100 crystals, our DFT code's and VASP's mean charges of an element differed by 0.01 e in the median, and by about 0.3 e at most, in perchlorates, where our DFT code's match a calculation with all the electrons."}, "notes": ["Sites are numbered by element in the order of the structure's list, and are given only where an element's atoms differ by 0.05 e or more.", "A Bader charge is not an oxidation state: in a salt it's usually smaller, and in an alloy it also counts how the atoms share the space.", "Our own script averages the atoms' charges, and gives any maximum of the density on a bond between two like atoms of a non-metal or metalloid to those atoms.", "Electrons between the atoms, as in an electride, count as an atom's unless the density has a maximum there.", "The values leave out spin–orbit coupling."], "values": {"mean_charges_e": {"Ni": 0.2, "Nb": 1.55, "Te": -0.33, "Se": -0.66}, "charges_of_unlike_sites_e": {"Se1": -0.62, "Se2": -0.7}, "mean_basin_volumes_Å3": {"Ni": 14.2, "Nb": 13.7, "Te": 32.5, "Se": 27.5}}, "structure": {"cell": {"a": 13.379, "b": 3.467, "c": 11.515, "beta": 125.9}, "sites": [["Ni", "2a", 0, 0, 0], ["Nb", "4i", 0.3128, 0, 0.7028], ["Te", "4i", 0.2307, 0, 0.1393], ["Se", "4i", 0.0095, 0, 0.2064], ["Se", "4i", 0.3471, 0, 0.488]], "relaxed_in": "r²SCAN+rVV10", "starting_structure": "a calculated one from the Open Quantum Materials Database"}, "ground_state": {"method": "r²SCAN+rVV10", "program": "our DFT code", "energy_above_hull_meV_per_atom": 121, "magnetic_order": "none"}, "run_times": {"this_property": ["Our DFT code, r²SCAN+rVV10 single point with Bader charges (9 atoms, 450 k-points): 21 s on 16 vCPUs (Intel Xeon)."]}}